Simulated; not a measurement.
{"formula": "Zr4PdAl", "space_group": "I422", "property": "relaxed structure and formation energy", "method": {"name": "r²SCAN", "program": "dft", "known_error": "On alloys and other crystals with few anions or none in our tests, it missed measured formation enthalpies by 0.05 eV per atom and volumes by 1.5% on average. Its competing phases and elements may have used any of our builds. Put on one zero, their energies agreed within 0.13 meV per atom in nine of ten, but about one magnetic run in fifty ended in another state."}, "notes": ["A learned potential took the relaxation's first steps, and DFT finished it. No distortion of lower symmetry was looked for, except any that an order of spins or orbitals brings, so the crystal may be unstable against one.", "The hull is built from a list of measured and predicted phases of these elements, in the same method. Most of those were relaxed by a learned potential and then loosely by DFT, which in a few left the potential's cell as it was.", "In our tests the cohesive energies of 22 transition metals missed by 0.4 eV per atom on average, and a compound carries its elements' errors in proportion.", "The states at the Fermi level are averaged over about 0.1 eV.", "The formation energy is relative to ω-Zr (lower in r²SCAN than its usual form), fcc Pd (ferromagnetic in r²SCAN, unlike the real metal; the moments lower that metal by about 10 meV per Pd atom) and fcc Al.", "Our list of phases has no other structure of this formula, so none was compared."], "structure": {"cell": {"a": 6.872, "c": 5.205}, "sites": [["Zr", "8j", 0.3459, 0.8459, 0.25], ["Pd", "2a", 0, 0, 0], ["Al", "2b", 0, 0, 0.5]], "relaxed_in": "r²SCAN", "before_relaxation": {"source": "a calculated one from the Alexandria database", "space_group": "I422", "cell": {"a": 6.915, "c": 5.179}, "sites": [["Zr", "8j", 0.3464, 0.8464, 0.25], ["Pd", "2a", 0, 0, 0], ["Al", "2b", 0, 0, 0.5]]}}, "values": {"formation_energy_eV_per_atom": -0.41, "energy_above_hull_meV_per_atom": 37, "cohesive_energy_eV_per_atom": 5.49, "band_gap_eV": 0.0, "states_at_fermi_level_per_eV_per_atom": 1.05, "unenhanced_sommerfeld_coefficient_mJ_per_K2_per_mol_of_atoms": 2.47, "density_g_per_cm3": 6.73, "volume_Å3_per_atom": 20.48, "magnetic_order": "none", "dimensions_of_bonding": 3, "is_polar": false, "nearest_neighbours_Å": {"Pd–Al": 2.6, "Zr–Pd": 2.91}, "neighbours": {"Zr": "2 Pd at 2.91 Å, 2 Al at 2.91 Å and 11 Zr at 2.99 to 3.68 Å", "Pd": "2 Al at 2.60 Å (180° apart) and 8 Zr at 2.91 Å", "Al": "2 Pd at 2.60 Å (180° apart) and 8 Zr at 2.91 Å"}, "lowest_mixture_of_other_formulas": [{"formula": "Zr2Pd", "space_group": "I4/mmm", "share_of_atoms": 0.5, "formation_energy_eV_per_atom": -0.49, "structure_is_from": "the Materials Project"}, {"formula": "Zr3Al", "space_group": "Pm-3m", "share_of_atoms": 0.267, "formation_energy_eV_per_atom": -0.309, "structure_is_from": "the Materials Project"}, {"formula": "Zr4Al3", "space_group": "P6/mmm", "share_of_atoms": 0.233, "formation_energy_eV_per_atom": -0.512, "structure_is_from": "the Materials Project"}], "energy_above_that_mixture_meV_per_atom": 37}, "notes_on_the_results": {"notes": ["No lower state came from starting with parallel or opposed spins."]}, "run_times": {"relaxation_and_ground_state": ["The learned potential PET-MAD, first guess at the structure, which DFT may not use (6 atoms): 16 s on 4 vCPUs (AMD EPYC).", "r²SCAN single point, 16 runs: from 8 s (6 atoms, 256 k-points, light settings) to 36 s (12 atoms, 128 k-points, spin-polarised, light settings) on 4 vCPUs (AMD EPYC), summing to 5.2 min.", "r²SCAN relaxation (6 atoms, 7×7×7 k-mesh, 6 steps): 20 s on 4 vCPUs (AMD EPYC).", "r²SCAN relaxation (6 atoms, 720 k-points, 5 steps): 11 s on 16 vCPUs (AMD EPYC).", "r²SCAN single point with band energies (6 atoms, 360 k-points, bands at 216 k-points): 29 s on 4 vCPUs (AMD EPYC).", "Together these used 28 vCPU-minutes."]}}